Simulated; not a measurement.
{"formula": "PbO2", "space_group": "P2_1/m", "property": "refractive index and optical absorption", "method": {"name": "r²SCAN+rVV10 by independent particles, moved to HSE06's gap, without excitons, local fields, phonons or spin–orbit coupling", "program": "dft", "known_error": "We have no test on magnets, and in our tests on 54 other crystals with direct gaps over 1.2 eV, it missed the refractive index measured below the gap by 3% on average."}, "notes": ["In a magnet one shift for all transitions is crude, and those within an ion's own shell, which colour many such crystals, are missing. Local fields would lower the index and the absorption most for light polarised perpendicular to its layers. In our tests on four layered semiconductors, that index less the one within the layers was 0.2 to 0.6 too high, so a large birefringence may be half the real one, and a small one many times too small or of the wrong sign. If p, d or f levels of Pb form a band edge, spin–orbit coupling mixes them, which can brighten a weak or forbidden transition, though not one that parity forbids.", "Local fields, which are strong in an O–O pair, would lower the index most along its bond, and can halve the birefringence.", "The onsets share the error of HSE06's gap. We have no test on such magnets, and in our tests on 44 magnetic insulators of 3d metals HSE06 missed the measured gap by 0.7 eV on average.", "Coordinates of k are in the reciprocal axes of the conventional cell.", "The remaining notes are on the crystal's structure and ground state.", "Where the moments lie on non-metals, the gap in r²SCAN+rVV10 can be far narrower than a hybrid functional's.", "r²SCAN+rVV10 can choose the wrong magnetic order, or give one to a crystal that really has none."], "structure": {"cell": {"a": 7.422, "b": 5.659, "c": 7.804, "beta": 112.05}, "sites": [["Pb", "2e", 0.1328, 0.25, 0.0331], ["Pb", "2e", 0.6525, 0.25, 0.15], ["Pb", "2e", 0.6878, 0.25, 0.6828], ["O", "2e", 0.066, 0.25, 0.5204], ["O", "2e", 0.2319, 0.25, 0.631], ["O", "4f", 0.0443, 0.5117, 0.1909], ["O", "4f", 0.3738, 0.0005, 0.0993]], "relaxed_in": "r²SCAN+rVV10", "starting_structure": "a calculated one from the Alexandria database"}, "values": {"refractive_index_at_long_wavelengths": 2.16, "electronic_permittivity": 4.68, "refractive_index_at_589_nm": 2.33, "refractive_index_at_589_nm_by_polarisation": {"at 30° from c": 2.25, "along b": 2.35, "at 52° from a": 2.38}, "birefringence_at_long_wavelengths": 0.097, "birefringence_at_589_nm": 0.123, "abbe_number": null, "onset_of_direct_absorption_at_1_per_μm_eV": 2.36, "onset_above_band_gap_eV": 0.06, "onset_of_direct_absorption_at_10_per_μm_eV": 3.09, "direct_absorption_at_589_nm_per_μm": 0, "efficiency_of_an_ideal_solar_cell_0.5_μm_thick_by_direct_absorption_percent": 14.6}, "measured": ["Measured on PbO2 (rutile type, P42/mnm): electronic permittivity 6.76 (from n squared).", "Measured on PbO2 (plattnerite, P42/mnm): refractive index 2.3 (at 671 nm, nearly opaque, no birefringence seen).", "Measured on PbO2 (plattnerite, P42/mnm): refractive index 2.3 (in the basal plane).", "Measured on PbO2 (P42/mnm): refractive index 2.3 (at 589 nm).", "Measured on PbO2 (plattnerite, P42/mnm): size of the birefringence 0.005 (at 589 nm)."], "ground_state": {"method": "r²SCAN+rVV10", "program": "dft", "energy_above_hull_meV_per_atom": 147, "magnetic_order": "antiferromagnetic"}, "notes_on_the_results": {"notes": ["Every transition is moved up by 1.01 eV, which makes the least direct gap 2.36 eV, as in HSE06. The band gap in HSE06 is 2.30 eV, and without phonons nothing is absorbed between the two.", "The transition across r²SCAN+rVV10's least direct gap, at a point near k = (0.44, 0.14, −0.01), is weak: its Kane energy 2|p|²/m is 0.03 eV, as a mean over polarisations. The first transition at that point whose mean Kane energy is 1 eV or more lies 2.93 eV higher.", "The polarisations' onsets lie close together: their spread, from where one reaches 1 per μm to where all do, is 0.03 eV.", "Up to 9 eV, the mean ε₂, smoothed by 0.1 eV, has 6 peaks, of which the lowest in energy and the most prominent are 1.5 at 3.2 eV, 5.3 at 6.0 eV, 5.9 at 6.9 eV and 6.1 at 8.7 eV.", "The mean index rises by 0.1202 from 656 to 486 nm, for an Abbe number of 11.1, which doesn't count, since the crystal absorbs at or near those wavelengths.", "Sunlight (AM1.5G) offers 9.0 mA/cm² above the band gap of 2.30 eV, of which a film 500 nm thick on a mirror, with no reflection at its front, absorbs 7.9 by direct transitions. With only the radiative loss of a perfect absorber with that gap, a film's efficiency would be 14.6%.", "The remaining notes are on the crystal's structure and ground state.", "The crystal lies 147 meV per atom above another structure of this formula, a measured one (COD 9009091) in space group Pbcn."]}, "run_times": {"this_property": ["HSE06 single point with band energies (18 atoms, 24 k-points, bands at 7 k-points, spin-polarised): 97 s on 16 vCPUs (Intel Xeon).", "r²SCAN+rVV10 single point with independent-particle optics (18 atoms, 144 k-points, 72-point k-mesh for the optics, 140 bands, k·p interpolation between the k-points, spin-polarised): 67 s on 16 vCPUs (AMD EPYC).", "r²SCAN+rVV10 single point with independent-particle optics (18 atoms, 144 k-points, 1 k-point for the optics, 25 empty bands, spin-polarised): 2.9 min on 16 vCPUs (Intel Xeon).", "Together these used 90 vCPU-minutes."]}}